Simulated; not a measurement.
{"formula": "Cu2ZnGeSe4", "space_group": "I-42m", "property": "point defect", "of": {"defect": "N on Se's site"}, "method": {"name": "r²SCAN supercell at one k-point, searched from several starting structures in PBEsol, corrected for its size, and set against HSE06's band edges, with the energies of the states that are stable or nearly so from a larger supercell of 128 atoms", "program": "VASP 6.6.1, with our DFT code for the band edges and the permittivity, and pydefect 0.10.1 for the correction", "known_error": "Twenty-four acceptors' levels were 0.26 eV from measured ones on average, and mostly too deep, and localised holes were up to 0.8 eV too deep; formation energies were 0.5 eV off for Schottky and Frenkel pairs, nearly all in halides, and a like calculation of neutral oxygen vacancies was 0.8 eV off; those tests had no larger supercell and no host whose gap r²SCAN closes."}, "notes": ["Charges from +1 to −1 were calculated, in a supercell of 48 atoms whose images lie 10.4 Å apart. There, at one mean-value k-point, away from Γ, VASP relaxed 16 defect structures with PBEsol, and then, with r²SCAN, the best at each charge that the defect held. A relaxation stops, often at its first step in the second functional, once it is predicted to gain under 4 meV more in the first or 8 meV in the second, and that gain is counted. One that runs out of steps may have up to 50 meV left. The size correction (after Kumagai and Oba) uses a static permittivity of 12.8 to 13.3 by axis, from our DFT code's perturbation theory with r²SCAN. That functional gives this crystal a direct gap of only 0.09 eV, so the permittivity is a rough one, from a coarse k-mesh that avoids the points of high symmetry.", "N₂ is taken as no richer than at 1000 K and 1 bar, and all else is at 0 K.", "The remaining notes are on the crystal's structure and ground state.", "Another structure of this formula, one from our own calculations in space group I-4, lies 5 meV per atom below the crystal.", "r²SCAN puts Cu's and Ag's filled d levels too high, so such a compound's gap is typically 0.6 to 1.1 eV too narrow, and can close."], "caution": "Some of these results are doubtful; see the notes after them.", "values": {"host_band_gap_eV": 0.8, "stable_charges": [0, -1], "further_charges_may_be_stable": true, "transition_levels": [{"charges": "0/-1", "above_valence_band_eV": 0.17, "below_conduction_band_eV": 0.64}], "formation_energy_with_fermi_level_at_valence_band_top_eV": {"0": 2.77, "-1": 2.94}, "formation_energy_with_fermi_level_in_mid_gap_eV": 2.53, "growth_for_these_energies": {"favours_the_defect": "most", "chemical_potentials_from_elements_at_0_K_eV": {"N": -1.03, "Se": -0.48}, "in_equilibrium_with": ["the phases into which the crystal would decompose, in its place", "elemental Ge", "N₂ gas at 1000 K and 1 bar", "solid ZnSe from the Materials Project", "solid Cu₅Ge₂Se₇ (structure by analogy)"]}, "unpaired_electrons": {"0": 1, "-1": 0}}, "structure": {"cell": {"a": 5.58, "c": 11.187}, "sites": [["Cu", "4d", 0, 0.5, 0.25], ["Zn", "2a", 0, 0, 0], ["Ge", "2b", 0, 0, 0.5], ["Se", "8i", 0.2451, 0.2451, 0.3709]], "relaxed_in": "r²SCAN", "starting_structure": "a calculated one from the Materials Project"}, "ground_state": {"method": "r²SCAN", "program": "our DFT code", "energy_above_hull_meV_per_atom": 8, "magnetic_order": "none"}, "notes_on_the_results": {"notes": ["Aligned by the mean electrostatic potential, HSE06's valence-band top lies 0.54 eV below r²SCAN's, and its conduction-band bottom 0.16 eV above r²SCAN's, whose gap is 0.10 eV with the supercell's settings. Unless it is said below, a deep level stays put while those edges move, so its depth changes by that edge's shift.", "With r²SCAN, VASP also relaxed the states that are stable or nearly so in a larger supercell, of 128 atoms whose images lie 15.8 Å apart, and corrected them likewise. That changed their energies by −0.15 eV at 0, −0.03 eV at 0 with the hole trapped and −0.04 eV at −1. The results include those changes, while the structures, the relaxation that follows a capture and any other state's energy are the first cell's. Counting from the valence-band top, the first cell alone gave (0/−1) at 0.17 eV.", "At the level (0/−1) the hole is localised on a pair of Cu that were 3.13 Å apart, though it is at the point of spreading. Its energy is taken from the orbital that it empties, in the distorted cell with that orbital filled, since r²SCAN would spread it out, and moves with the valence-band top from r²SCAN to HSE06. It isn't known whether the defect can turn positive, since no starting structure put a second hole into the first one's distortion.", "At a charge of −1, it has 1 Ge at 1.85 Å, 2 Cu at 1.96 Å and 1 Zn at 2.00 Å, where Se had 2 Cu at 2.39 Å, 1 Ge at 2.41 Å and 1 Zn at 2.48 Å. At a charge of 0 the defect has the localised hole. It is shared by two Cu, which close from 3.13 to 2.93 Å and hold 29% of its orbital each.", "These energies put the crystal 8 meV per atom above its competing phases of other formulas, which is within the functional's error, so it is taken as level with them, which narrows the chemical potentials' range or fixes them.", "The following capture's numbers are only for information, and aren't settled, since the carrier is loosely trapped, and in GaN such a one's emission came out 0.8 eV too low. At a charge of 0 the defect can capture an electron from the conduction-band bottom, which frees 0.64 eV. The atoms then move, by 2.3 amu^½ Å in mass-weighted distance, and give 0.11 eV to phonons, so the emission peaks at 0.52 eV. Of that relaxation, 0.05 eV is the correction for the cell's size, mostly for the ions' polarisation beyond it. The motion and its forces are only those within the cell. They relax too little within the cell for the phonons' energy to be told from noise, but by a classical estimate the band is 0.18 eV wide at half its height at 300 K. As it came, that energy is 28 meV, for a Huang–Rhys factor of 3.9, which is only for information. The two states' parabolas cross 0.61 eV up, which is the classical barrier to capture without light. Any error in HSE06's gap passes into these energies.", "With the Fermi level at the valence-band top, the formation energy is 4.58 eV at a charge of +1. By these runs that charge is never stable, and in a larger cell the defect may not keep it.", "At a charge of 0 the hole is no deeper than so loose a carrier can come out too deep, so it may not be localised at all. In GaN, two holes that spread as far over their neighbours as this one still came out about 0.2 eV too deep in the larger supercell. Only the nearest neighbours are listed, so longer bonds may be left out."]}, "run_times": {"this_property": ["Our DFT code, r²SCAN single point (8 atoms, 75 k-points): 7 s on 4 vCPUs (AMD EPYC).", "Our DFT code, HSE06 single point with band energies, 2 runs (8 atoms, 5×5×5 k-mesh): 74 s (bands at 2 k-points) and 80 s (bands at 3 k-points) on 16 vCPUs (AMD EPYC).", "Our DFT code, HSE06 single point (8 atoms, 5×5×5 k-mesh): 39 s on 16 vCPUs (AMD EPYC).", "Our DFT code, r²SCAN single point with band energies (8 atoms, 147 k-points, bands at 4 k-points): 9 s on 4 vCPUs (AMD EPYC).", "Our DFT code, r²SCAN DFPT permittivity and Born charges with their ground state (8 atoms, 75 k-points): 11 min on 4 vCPUs (AMD EPYC).", "Our DFT code, r²SCAN DFPT Γ-point phonons with their ground state (8 atoms, 75 k-points): 12 min on 16 vCPUs (AMD EPYC).", "pydefect, finite-size charge corrections, 20 runs: 2 to 5 s each on 4 vCPUs (AMD EPYC), summing to 50 s.", "Its runs, timed or not, include those on the perfect crystal, and any on an element, but not those behind its hull of competing phases."]}}